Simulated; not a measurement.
{"material": "TaB₂ on In₂AsP(110)", "family": "semiconductors under one contact", "design": {"semiconductor": "In2AsP", "face": "(110)", "contact": "TaB2"}, "name": "TaB₂ on In₂AsP(110)", "semiconductor": "In2AsP", "semiconductor_face": "(110)", "contact": "TaB2", "contact_structure": "AlB₂ type", "contact_space_group": "P6/mmm", "spin": "none, so any magnetic order is left out", "terminating_element": null, "segregated_element": null, "method": "Periodic cells of alternating semiconductor and contact, each with two interfaces and its own orientation of the contact, which takes the strain. The learned potential PET-MAD chose each cell's endings and arrangement. Our DFT code then relaxed all but the semiconductor's middle in r²SCAN (PAW, 480 eV). A barrier joins r²SCAN's Fermi level to the bulk's HSE06 band edges through the electrostatic potential in that middle, with spin–orbit coupling in the valence edge. It and the interface energy are means of the cell's two interfaces. The interface energy is against the bulk semiconductor and the strained contact, whose strain energy is the learned potential's, at the chemical potentials given, which are in the middle of any range that is left free, and against the pure element for any added atoms. That with no reservoir has each cell at the potentials that favour it least, of those that the two crystals allow with the difference between the two mixed elements held as given. A relaxation has settled once its forces are under 0.12 eV/Å and the next step promises under 0.03 eV, or once they are under 0.35 eV/Å and two steps have gained under 0.03 eV.", "check_against_measurements": {"summary": "The calculated electron barriers were compared with 84 published values, for cleanly laid metals and a few silicides on 16 semiconductors, and their difference between two semiconductors under one contact was 0.42 eV off (root mean square), or 0.38 eV without two partly finished cases. Diamond, SiC, GaN and ZnO were then set aside, as their barriers had been 0.6 to 1.2 eV off in separate checks of changing the contact, and on the other eleven it was 0.30 eV off, against 0.58 eV for predicting none, with barriers that were 0.16 eV too low on average, and nearly 0.4 eV on ZnS, ZnTe and CdTe. The difference between two contacts on one III–V crystal was worse than predicting none, and so was that between two nitrides or other such compounds on Si or Ge. On Ge, counting a later comparison, six of the seven contacts that were calculated under 0.35 eV measure 0.49 to 0.60. The ordered alloys, InAs, GaSb, AlSb, AlP, BP, BAs, BeTe, CdSe, the polar faces of CdS, compound contacts on any of these but Si and Ge, hole barriers, interface energies and the effect of changing the face are unchecked.", "properties": {"electron barrier": {"bar": "missed, with an error in a change of 0.42 eV, against a bar of 0.40 and 1.50 for predicting no change, once two partly finished cases are counted", "least_change_taken_as_resolved": "0.45 eV"}}, "failed": {"a barrier's change between two contacts on one III–V crystal": "an error in a change of 0.22 eV, against a bar of 0.40 and 0.17 for predicting no change", "a barrier's change between two nitrides or other such compounds on Si or Ge": "an error in a change of 0.36 eV, against a bar of 0.40 and 0.26 for predicting no change"}}, "notes": ["arsenic's chemical potential is against its layers as r²SCAN relaxed them, which lie much further apart than in grey arsenic", "every interface is clean and at 0 K; the search lets the outer 3 to 4 Å of each crystal mix, which for a reactive metal can take up most or all of the contact, as that may be only 11 Å thick", "the search is short and can miss the lowest arrangement, and the barriers have no image lowering or band bending", "the k-mesh is shifted to leave out the zone's centre, so states at a band's very edge aren't sampled; a negative barrier means that the Fermi level lies in the band, and its size is rough", "VASP supplied the band edges' small steps from the k-mesh to the true extrema, and the spin–orbit shift", "the two mixed elements' chemical potentials differ as the energies of formation of InAs and InP do, or as nearly as the contact allows", "In₂AsP is an ordered crystal, which stands for the alloy with equal parts"], "caution": "Some of these results are doubtful; see the notes after them.", "electron_barrier_eV": 0.15, "hole_barrier_eV": 0.6, "hse06_band_gap_eV": 0.75, "interface_energy_J_per_m2": 1.11, "interface_energy_with_no_reservoir_J_per_m2": 1.72, "values_are": "means over the cells", "cells_without_a_result": 0, "barrier_standard_error_eV": 0.17, "barrier_standard_error_is": "from the difference between a cell's two interfaces", "chemical_potentials_against_the_elements_eV": {"In": -0.37, "As": -0.39, "P": -0.37, "Ta": -1.02, "B": -0.51}, "cells": [{"contact_face": "(10-11)", "contact_strains_percent": [-0.1, -2.9], "area_angstrom2": 51.0, "formula": "As12B48In24P15Ta24", "electron_barrier_eV": 0.15, "hole_barrier_eV": 0.6, "interface_energy_J_per_m2": 1.22, "rough_electron_barriers_at_the_semiconductors_upper_and_lower_faces_from_the_field_in_its_middle_eV": [0.49, -0.19], "k_mesh": [4, 4, 1], "largest_force_eV_per_angstrom": 0.067, "relaxation_settled": true, "thickest_mixed_layer_angstrom": 0.0, "contact_atoms": 72, "contact_atoms_over_3.6_angstrom_from_the_semiconductors": 48, "structure_from_the_learned_potential": {"lattice_angstrom": [[0.0, 6.001, 0.0], [-8.496, 0.0, 0.0], [-2.787, -2.384, 40.243]], "species": ["B", "B", "B", "B", "Ta", "Ta", "Ta", "Ta", "B", "B", "B", "B", "B", "B", "B", "B", "Ta", "Ta", "Ta", "Ta", "B", "B", "B", "B", "P", "P", "P", "In", "As", "In", "In", "As", "P", "In", "P", "In", "As", "As", "In", "In", "In", "P", "In", "P", "As", "As", "In", "In", "In", "P", "In", "P", "As", "As", "In", "In", "In", "P", "In", "P", "In", "As", "As", "In", "P", "In", "In", "P", "In", "As", "As", "In", "In", "P", "P", "B", "B", "B", "B", "Ta", "Ta", "Ta", "Ta", "B", "B", "B", "B", "B", "B", "B", "B", "Ta", "Ta", "Ta", "Ta", "B", "B", "B", "B", "B", "B", "B", "B", "Ta", "Ta", "Ta", "Ta", "B", "B", "B", "B", "B", "B", "B", "B", "Ta", "Ta", "Ta", "Ta", "B", "B", "B", "B"], "cartesian_positions_angstrom": [[-7.298, 0.303, -16.439], [-3.051, 1.8, -16.429], [-7.295, 3.304, -16.431], [-3.055, 4.8, -16.419], [-5.449, 4.803, -16.112], [-1.212, 0.299, -16.072], [-1.211, 3.301, -16.069], [-5.44, 1.804, -16.073], [-7.873, 4.803, -15.739], [-7.858, 1.806, -15.732], [-3.621, 0.301, -15.723], [-3.618, 3.296, -15.718], [-0.444, 4.797, -14.283], [-0.426, 1.798, -14.285], [-4.703, 3.305, -14.227], [-4.699, 0.3, -14.216], [-7.078, 0.298, -14.071], [-2.863, 1.792, -14.047], [-7.088, 3.323, -14.041], [-2.879, 4.801, -14.022], [-5.276, 4.802, -13.713], [-0.943, 0.305, -13.579], [-0.912, 3.288, -13.557], [-5.198, 1.805, -13.51], [-2.161, 3.233, -12.118], [-2.136, 0.296, -12.054], [-6.441, 1.9, -12.032], [-7.813, 5.342, -11.588], [-4.34, 4.746, -9.807], [-2.253, 3.251, -9.428], [-6.129, 2.913, -9.417], [-8.364, 4.361, -9.293], [-2.167, 1.515, -7.501], [-4.241, 5.938, -7.488], [-6.317, 1.435, -7.38], [-0.006, 0.14, -7.377], [-4.248, 4.501, -5.309], [-8.496, 4.501, -5.309], [-6.372, 2.953, -5.309], [-2.124, 2.953, -5.309], [-4.248, 0.047, -3.186], [-6.372, 1.5, -3.186], [-8.496, 0.047, -3.186], [-2.124, 1.5, -3.186], [-4.248, 4.501, -1.062], [-8.496, 4.501, -1.062], [-6.372, 2.953, -1.062], [-2.124, 2.953, -1.062], [-4.248, 0.047, 1.062], [-6.372, 1.5, 1.062], [-8.496, 0.047, 1.062], [-2.124, 1.5, 1.062], [-4.248, 4.501, 3.186], [-8.496, 4.501, 3.186], [-6.372, 2.953, 3.186], [-2.124, 2.953, 3.186], [-4.248, 0.047, 5.309], [-6.372, 1.5, 5.309], [-8.496, 0.047, 5.309], [-2.124, 1.5, 5.309], [-6.372, 3.01, 7.397], [-0.044, 4.495, 7.436], [-4.217, 4.511, 7.444], [-2.139, 2.884, 7.487], [-6.375, 1.359, 9.39], [-0.177, 0.15, 9.486], [-4.078, 0.13, 9.532], [-2.132, 1.722, 9.745], [-6.444, 3.006, 11.24], [-4.388, 4.654, 11.732], [-8.367, 4.755, 11.739], [-2.156, 4.214, 13.14], [-6.363, 5.631, 13.269], [-2.278, 0.96, 13.851], [-6.476, 2.374, 13.879], [-7.742, 2.399, 15.325], [-3.486, 0.924, 15.337], [-3.413, 3.916, 15.484], [-7.657, 5.414, 15.491], [-1.58, 2.42, 15.837], [-5.806, 3.905, 15.846], [-1.568, 5.424, 15.85], [-5.821, 0.912, 15.88], [-8.246, 3.914, 15.979], [-3.994, 5.414, 16.004], [-8.235, 0.907, 16.035], [-3.982, 2.421, 16.04], [-0.819, 0.921, 17.515], [-0.812, 3.914, 17.522], [-5.062, 2.415, 17.53], [-5.057, 5.415, 17.537], [-3.23, 0.915, 17.852], [-7.479, 2.417, 17.855], [-7.477, 5.413, 17.885], [-3.228, 3.918, 17.885], [-1.388, 5.417, 18.217], [-1.39, 2.417, 18.218], [-5.637, 3.916, 18.223], [-5.634, 0.914, 18.235], [-6.762, 0.917, 19.621], [-6.759, 3.915, 19.62], [-2.514, 2.414, 19.615], [-2.512, 5.419, 19.617], [-0.667, 3.917, 19.964], [-0.666, 0.915, 19.966], [-4.911, 5.415, 19.973], [-4.911, 2.417, 19.973], [-7.313, 2.416, 20.315], [-7.31, 5.415, 20.325], [-3.062, 3.916, 20.323], [-3.065, 0.916, 20.316], [-8.414, 2.417, 21.708], [-8.412, 5.418, 21.719], [-4.164, 3.916, 21.722], [-4.165, 0.917, 21.721], [-2.316, 5.419, 22.061], [-2.313, 2.416, 22.061], [-6.56, 0.916, 22.067], [-6.559, 3.915, 22.065], [-0.469, 3.92, 22.412], [-0.469, 0.914, 22.414], [-4.714, 5.417, 22.421], [-4.717, 2.415, 22.424]]}, "structure_relaxed_in_r2scan": {"lattice_angstrom": [[0.0, 6.001, 0.0], [-8.496, 0.0, 0.0], [-2.782, -2.362, 40.256]], "species": ["B", "B", "B", "B", "Ta", "Ta", "Ta", "Ta", "B", "B", "B", "B", "B", "B", "B", "B", "Ta", "Ta", "Ta", "Ta", "B", "B", "B", "B", "P", "P", "P", "In", "As", "In", "In", "As", "P", "In", "P", "In", "As", "As", "In", "In", "In", "P", "In", "P", "As", "As", "In", "In", "In", "P", "In", "P", "As", "As", "In", "In", "In", "P", "In", "P", "In", "As", "As", "In", "P", "In", "In", "P", "In", "As", "As", "In", "In", "P", "P", "B", "B", "B", "B", "Ta", "Ta", "Ta", "Ta", "B", "B", "B", "B", "B", "B", "B", "B", "Ta", "Ta", "Ta", "Ta", "B", "B", "B", "B", "B", "B", "B", "B", "Ta", "Ta", "Ta", "Ta", "B", "B", "B", "B", "B", "B", "B", "B", "Ta", "Ta", "Ta", "Ta", "B", "B", "B", "B"], "cartesian_positions_angstrom": [[-7.29, 0.282, -16.447], [-3.046, 1.78, -16.449], [-7.283, 3.284, -16.436], [-3.053, 4.78, -16.435], [-5.444, 4.785, -16.117], [-1.205, 0.28, -16.108], [-1.204, 3.281, -16.097], [-5.428, 1.779, -16.095], [-7.866, 4.783, -15.742], [-7.853, 1.787, -15.717], [-3.621, 0.281, -15.711], [-3.62, 3.274, -15.715], [-0.436, 4.772, -14.32], [-0.429, 1.779, -14.298], [-4.711, 3.279, -14.241], [-4.711, 0.272, -14.216], [-7.106, 0.286, -14.068], [-2.893, 1.772, -14.045], [-7.109, 3.286, -14.036], [-2.89, 4.773, -14.016], [-5.278, 4.777, -13.72], [-0.936, 0.287, -13.582], [-0.916, 3.272, -13.561], [-5.19, 1.78, -13.48], [-2.185, 3.22, -12.138], [-2.178, 0.284, -12.074], [-6.444, 1.921, -12.004], [-7.91, 5.517, -11.53], [-4.332, 4.776, -9.845], [-2.242, 3.268, -9.434], [-6.093, 2.919, -9.422], [-8.333, 4.361, -9.305], [-2.158, 1.527, -7.508], [-4.23, 5.931, -7.498], [-6.303, 1.445, -7.38], [0.008, 0.145, -7.374], [-4.248, 4.501, -5.309], [-8.496, 4.501, -5.309], [-6.372, 2.953, -5.309], [-2.124, 2.953, -5.309], [-4.248, 0.047, -3.186], [-6.372, 1.5, -3.186], [-8.496, 0.047, -3.186], [-2.124, 1.5, -3.186], [-4.248, 4.501, -1.062], [-8.496, 4.501, -1.062], [-6.372, 2.953, -1.062], [-2.124, 2.953, -1.062], [-4.248, 0.047, 1.062], [-6.372, 1.5, 1.062], [-8.496, 0.047, 1.062], [-2.124, 1.5, 1.062], [-4.248, 4.501, 3.186], [-8.496, 4.501, 3.186], [-6.372, 2.953, 3.186], [-2.124, 2.953, 3.186], [-4.248, 0.047, 5.309], [-6.372, 1.5, 5.309], [-8.496, 0.047, 5.309], [-2.124, 1.5, 5.309], [-6.37, 3.015, 7.399], [-0.044, 4.5, 7.443], [-4.214, 4.518, 7.455], [-2.138, 2.885, 7.489], [-6.377, 1.355, 9.388], [-0.192, 0.161, 9.498], [-4.069, 0.144, 9.55], [-2.132, 1.757, 9.77], [-6.454, 2.992, 11.245], [-4.407, 4.651, 11.76], [-8.392, 4.724, 11.753], [-2.153, 4.02, 13.122], [-6.394, 5.646, 13.271], [-2.289, 0.937, 13.812], [-6.469, 2.392, 13.86], [-7.745, 2.407, 15.296], [-3.496, 0.933, 15.3], [-3.409, 3.927, 15.482], [-7.662, 5.42, 15.487], [-1.553, 2.416, 15.821], [-5.794, 3.899, 15.83], [-1.565, 5.434, 15.819], [-5.793, 0.931, 15.868], [-8.248, 3.924, 15.989], [-4.001, 5.419, 15.997], [-8.229, 0.913, 16.027], [-3.969, 2.428, 16.038], [-0.814, 0.928, 17.488], [-0.796, 3.92, 17.509], [-5.056, 2.423, 17.503], [-5.044, 5.422, 17.521], [-3.233, 0.921, 17.861], [-7.489, 2.424, 17.873], [-7.468, 5.419, 17.89], [-3.218, 3.924, 17.894], [-1.384, 5.422, 18.192], [-1.388, 2.423, 18.201], [-5.636, 3.923, 18.199], [-5.633, 0.919, 18.219], [-6.748, 0.922, 19.606], [-6.738, 3.917, 19.607], [-2.501, 2.418, 19.6], [-2.485, 5.425, 19.607], [-0.658, 3.92, 19.973], [-0.652, 0.919, 19.952], [-4.909, 5.426, 19.981], [-4.904, 2.425, 19.957], [-7.301, 2.418, 20.306], [-7.308, 5.418, 20.324], [-3.054, 3.921, 20.327], [-3.044, 0.922, 20.32], [-8.403, 2.419, 21.693], [-8.409, 5.42, 21.721], [-4.165, 3.921, 21.708], [-4.162, 0.923, 21.7], [-2.31, 5.428, 22.063], [-2.306, 2.424, 22.057], [-6.555, 0.917, 22.059], [-6.554, 3.915, 22.055], [-0.464, 3.924, 22.422], [-0.468, 0.917, 22.423], [-4.712, 5.422, 22.428], [-4.721, 2.42, 22.427]]}}, {"contact_face": "(10-10)", "contact_strains_percent": [-2.9, -3.6], "area_angstrom2": 76.5, "formula": "As20B80In36P21Ta48", "electron_barrier_eV": 0.14, "hole_barrier_eV": 0.61, "interface_energy_J_per_m2": 1.01, "k_mesh": [4, 2, 1], "largest_force_eV_per_angstrom": 0.082, "relaxation_settled": true, "thickest_mixed_layer_angstrom": 0.0, "contact_atoms": 128, "contact_atoms_over_3.6_angstrom_from_the_semiconductors": 91, "structure_from_the_learned_potential": {"lattice_angstrom": [[0.0, 6.001, 0.0], [-12.744, 0.0, 0.0], [-1.252, -2.783, 41.666]], "species": ["Ta", "Ta", "Ta", "Ta", "Ta", "Ta", "Ta", "Ta", "B", "B", "B", "B", "B", "B", "B", "B", "B", "B", "B", "B", "B", "B", "B", "B", "Ta", "Ta", "Ta", "Ta", "Ta", "Ta", "Ta", "Ta", "P", "P", "P", "As", "As", "As", "In", "In", "In", "In", "P", "P", "In", "In", "P", "As", "As", "As", "In", "In", "In", "In", "P", "In", "P", "In", "P", "As", "As", "As", "In", "In", "In", "In", "P", "In", "P", "In", "P", "As", "As", "As", "In", "In", "In", "In", "P", "In", "P", "In", "P", "In", "As", "As", "In", "In", "As", "In", "P", "In", "P", "In", "P", "As", "As", "In", "In", "As", "In", "In", "In", "In", "As", "As", "P", "P", "P", "Ta", "Ta", "Ta", "Ta", "Ta", "Ta", "Ta", "Ta", "B", "B", "B", "B", "B", "B", "B", "B", "B", "B", "B", "B", "B", "B", "B", "B", "Ta", "Ta", "Ta", "Ta", "Ta", "Ta", "Ta", "Ta", "B", "B", "B", "B", "B", "B", "B", "B", "B", "B", "B", "B", "B", "B", "B", "B", "Ta", "Ta", "Ta", "Ta", "Ta", "Ta", "Ta", "Ta", "B", "B", "B", "B", "B", "B", "B", "B", "B", "B", "B", "B", "B", "B", "B", "B", "Ta", "Ta", "Ta", "Ta", "Ta", "Ta", "Ta", "Ta", "B", "B", "B", "B", "B", "B", "B", "B", "B", "B", "B", "B", "B", "B", "B", "B"], "cartesian_positions_angstrom": [[-5.836, 4.098, -14.732], [-2.646, 4.098, -14.732], [-2.646, 1.092, -14.724], [-5.836, 1.092, -14.724], [-9.025, 4.102, -14.681], [-12.2, 4.102, -14.681], [-9.026, 1.102, -14.675], [-12.2, 1.102, -14.674], [-4.242, 2.587, -13.833], [-4.242, 5.594, -13.814], [-7.427, 2.595, -13.78], [-1.057, 2.595, -13.779], [-7.424, 5.599, -13.775], [-1.06, 5.6, -13.775], [-10.613, 5.607, -13.73], [-10.613, 2.607, -13.726], [-4.242, 1.086, -12.946], [-4.242, 4.09, -12.916], [-7.404, 4.093, -12.883], [-1.079, 4.093, -12.883], [-1.069, 1.097, -12.874], [-7.416, 1.097, -12.874], [-10.614, 1.109, -12.834], [-10.613, 4.108, -12.831], [-5.794, 2.602, -12.107], [-2.692, 2.601, -12.108], [-2.675, 5.565, -12.075], [-5.808, 5.564, -12.074], [-8.987, 5.564, -12.001], [-12.238, 5.564, -12.001], [-12.24, 2.646, -11.995], [-8.989, 2.647, -11.993], [-7.352, 1.122, -10.784], [-1.132, 1.122, -10.784], [-10.614, 1.035, -10.759], [-4.242, 1.03, -10.5], [-8.545, 4.377, -9.647], [-12.68, 4.38, -9.646], [-2.573, 3.651, -9.33], [-5.903, 3.646, -9.327], [-10.613, 3.07, -8.928], [-4.243, 5.92, -7.604], [-6.286, 1.609, -7.529], [-2.2, 1.614, -7.531], [-8.363, 0.076, -7.454], [-0.127, 0.078, -7.451], [-10.615, 1.287, -7.221], [-8.496, 4.501, -5.309], [-4.248, 4.501, -5.309], [-12.744, 4.501, -5.309], [-10.62, 2.953, -5.309], [-6.372, 2.953, -5.309], [-2.124, 2.953, -5.309], [-8.496, 0.047, -3.186], [-10.62, 1.5, -3.186], [-4.248, 0.047, -3.186], [-6.372, 1.5, -3.186], [-12.744, 0.047, -3.186], [-2.124, 1.5, -3.186], [-8.496, 4.501, -1.062], [-4.248, 4.501, -1.062], [-12.744, 4.501, -1.062], [-10.62, 2.953, -1.062], [-6.372, 2.953, -1.062], [-2.124, 2.953, -1.062], [-8.496, 0.047, 1.062], [-10.62, 1.5, 1.062], [-4.248, 0.047, 1.062], [-6.372, 1.5, 1.062], [-12.744, 0.047, 1.062], [-2.124, 1.5, 1.062], [-8.496, 4.501, 3.186], [-4.248, 4.501, 3.186], [-12.744, 4.501, 3.186], [-10.62, 2.953, 3.186], [-6.372, 2.953, 3.186], [-2.124, 2.953, 3.186], [-8.496, 0.047, 5.309], [-10.62, 1.5, 5.309], [-4.248, 0.047, 5.309], [-6.372, 1.5, 5.309], [-12.744, 0.047, 5.309], [-2.124, 1.5, 5.309], [-6.384, 2.969, 7.405], [-8.522, 4.474, 7.406], [-4.231, 4.479, 7.412], [-10.652, 2.95, 7.419], [-2.108, 2.924, 7.472], [-0.018, 4.516, 7.486], [-4.259, 0.084, 9.476], [-6.421, 1.46, 9.477], [-8.55, 5.996, 9.521], [-10.635, 1.516, 9.547], [-0.003, 0.057, 9.625], [-2.126, 1.52, 9.685], [-4.407, 4.467, 11.532], [-8.561, 4.459, 11.711], [-6.482, 2.67, 11.748], [-2.166, 3.004, 11.841], [-12.614, 4.545, 11.863], [-10.58, 2.56, 11.95], [-7.031, 0.023, 13.388], [-10.448, 5.926, 13.396], [-3.581, 5.853, 13.584], [-0.928, 5.78, 13.753], [-5.533, 2.813, 14.511], [-2.35, 2.792, 14.607], [-11.81, 2.823, 14.778], [-8.68, 2.825, 14.822], [-0.751, 4.317, 16.012], [-0.723, 1.316, 16.019], [-3.902, 1.325, 16.069], [-7.063, 4.335, 16.101], [-10.267, 4.352, 16.096], [-7.068, 1.294, 16.111], [-3.899, 4.286, 16.113], [-10.265, 1.286, 16.115], [-11.883, 5.816, 16.907], [-2.314, 5.814, 16.912], [-8.666, 5.815, 16.923], [-11.87, 2.818, 16.915], [-5.477, 5.812, 16.931], [-8.673, 2.816, 16.935], [-2.308, 2.81, 16.966], [-5.488, 2.812, 16.976], [-11.881, 4.313, 17.8], [-11.879, 1.317, 17.804], [-2.306, 1.312, 17.814], [-2.305, 4.314, 17.822], [-8.672, 4.312, 17.826], [-8.672, 1.317, 17.831], [-5.484, 1.314, 17.838], [-5.488, 4.312, 17.841], [-0.719, 5.815, 18.729], [-10.276, 2.816, 18.74], [-10.276, 5.814, 18.745], [-0.715, 2.811, 18.742], [-3.893, 5.814, 18.754], [-7.081, 2.815, 18.758], [-7.079, 5.814, 18.759], [-3.895, 2.814, 18.769], [-5.491, 1.313, 19.684], [-2.303, 1.313, 19.675], [-11.867, 1.316, 19.663], [-8.684, 1.316, 19.673], [-5.491, 4.316, 19.685], [-2.302, 4.316, 19.676], [-11.868, 4.314, 19.663], [-8.683, 4.314, 19.673], [-5.491, 5.815, 20.585], [-2.302, 5.815, 20.577], [-11.867, 5.815, 20.564], [-8.683, 5.815, 20.573], [-5.494, 2.814, 20.585], [-2.301, 2.814, 20.577], [-11.864, 2.815, 20.57], [-8.685, 2.815, 20.578], [-3.893, 4.316, 21.49], [-0.708, 4.316, 21.485], [-10.277, 4.317, 21.488], [-7.09, 4.316, 21.49], [-3.893, 1.316, 21.49], [-0.708, 1.315, 21.485], [-10.277, 1.314, 21.487], [-7.091, 1.315, 21.49], [-5.493, 5.816, 22.407], [-2.3, 5.816, 22.409], [-11.866, 5.817, 22.409], [-8.687, 5.816, 22.407], [-5.494, 2.816, 22.407], [-2.299, 2.816, 22.409], [-11.865, 2.816, 22.41], [-8.688, 2.816, 22.408], [-5.494, 4.315, 23.303], [-2.298, 4.316, 23.307], [-11.865, 4.316, 23.31], [-8.689, 4.316, 23.306], [-5.494, 1.315, 23.302], [-2.298, 1.315, 23.308], [-11.865, 1.315, 23.31], [-8.688, 1.315, 23.307], [-3.891, 2.816, 24.214], [-0.705, 2.816, 24.227], [-10.28, 2.816, 24.227], [-7.094, 2.816, 24.213], [-3.891, 5.816, 24.215], [-0.705, 5.817, 24.227], [-10.279, 5.817, 24.227], [-7.094, 5.816, 24.214], [-5.494, 4.314, 25.121], [-2.296, 4.316, 25.139], [-11.866, 4.319, 25.159], [-8.692, 4.316, 25.139], [-5.494, 1.316, 25.116], [-2.298, 1.316, 25.142], [-11.865, 1.317, 25.159], [-8.69, 1.316, 25.141], [-5.494, 2.812, 26.016], [-2.296, 2.817, 26.042], [-11.866, 2.82, 26.061], [-8.692, 2.817, 26.041], [-5.494, 5.815, 26.011], [-2.296, 5.814, 26.042], [-11.866, 5.817, 26.064], [-8.691, 5.814, 26.041]]}, "structure_relaxed_in_r2scan": {"lattice_angstrom": [[0.0, 6.001, 0.0], [-12.744, 0.0, 0.0], [-1.244, -2.793, 41.728]], "species": ["Ta", "Ta", "Ta", "Ta", "Ta", "Ta", "Ta", "Ta", "B", "B", "B", "B", "B", "B", "B", "B", "B", "B", "B", "B", "B", "B", "B", "B", "Ta", "Ta", "Ta", "Ta", "Ta", "Ta", "Ta", "Ta", "P", "P", "P", "As", "As", "As", "In", "In", "In", "In", "P", "P", "In", "In", "P", "As", "As", "As", "In", "In", "In", "In", "P", "In", "P", "In", "P", "As", "As", "As", "In", "In", "In", "In", "P", "In", "P", "In", "P", "As", "As", "As", "In", "In", "In", "In", "P", "In", "P", "In", "P", "In", "As", "As", "In", "In", "As", "In", "P", "In", "P", "In", "P", "As", "As", "In", "In", "As", "In", "In", "In", "In", "As", "As", "P", "P", "P", "Ta", "Ta", "Ta", "Ta", "Ta", "Ta", "Ta", "Ta", "B", "B", "B", "B", "B", "B", "B", "B", "B", "B", "B", "B", "B", "B", "B", "B", "Ta", "Ta", "Ta", "Ta", "Ta", "Ta", "Ta", "Ta", "B", "B", "B", "B", "B", "B", "B", "B", "B", "B", "B", "B", "B", "B", "B", "B", "Ta", "Ta", "Ta", "Ta", "Ta", "Ta", "Ta", "Ta", "B", "B", "B", "B", "B", "B", "B", "B", "B", "B", "B", "B", "B", "B", "B", "B", "Ta", "Ta", "Ta", "Ta", "Ta", "Ta", "Ta", "Ta", "B", "B", "B", "B", "B", "B", "B", "B", "B", "B", "B", "B", "B", "B", "B", "B"], "cartesian_positions_angstrom": [[-5.841, 4.084, -14.791], [-2.644, 4.083, -14.792], [-2.634, 1.08, -14.805], [-5.847, 1.08, -14.805], [-9.024, 4.093, -14.736], [-12.2, 4.093, -14.736], [-9.021, 1.093, -14.782], [-12.204, 1.09, -14.782], [-4.24, 2.581, -13.895], [-4.241, 5.578, -13.874], [-7.427, 2.584, -13.822], [-1.055, 2.584, -13.824], [-7.422, 5.589, -13.824], [-1.061, 5.59, -13.826], [-10.613, 5.594, -13.782], [-10.614, 2.593, -13.779], [-4.242, 1.074, -13.042], [-4.241, 4.085, -12.964], [-7.397, 4.081, -12.915], [-1.085, 4.081, -12.917], [-1.062, 1.088, -12.947], [-7.42, 1.089, -12.946], [-10.613, 1.098, -12.914], [-10.614, 4.092, -12.859], [-5.78, 2.566, -12.14], [-2.701, 2.566, -12.142], [-2.678, 5.588, -12.11], [-5.802, 5.585, -12.107], [-8.984, 5.591, -12.045], [-12.242, 5.592, -12.044], [-12.243, 2.585, -12.04], [-8.984, 2.586, -12.036], [-7.333, 1.114, -10.726], [-1.149, 1.108, -10.723], [-10.613, 1.02, -10.716], [-4.241, 0.968, -10.448], [-8.578, 4.396, -9.659], [-12.653, 4.398, -9.658], [-2.571, 3.587, -9.354], [-5.912, 3.591, -9.35], [-10.616, 3.026, -8.915], [-4.248, 5.932, -7.631], [-6.306, 1.604, -7.506], [-2.187, 1.603, -7.505], [-8.375, 0.062, -7.472], [-0.118, 0.064, -7.472], [-10.618, 1.278, -7.179], [-8.496, 4.501, -5.309], [-4.248, 4.501, -5.309], [-12.744, 4.501, -5.309], [-10.62, 2.953, -5.309], [-6.372, 2.953, -5.309], [-2.124, 2.953, -5.309], [-8.496, 0.047, -3.186], [-10.62, 1.5, -3.186], [-4.248, 0.047, -3.186], [-6.372, 1.5, -3.186], [-12.744, 0.047, -3.186], [-2.124, 1.5, -3.186], [-8.496, 4.501, -1.062], [-4.248, 4.501, -1.062], [-12.744, 4.501, -1.062], [-10.62, 2.953, -1.062], [-6.372, 2.953, -1.062], [-2.124, 2.953, -1.062], [-8.496, 0.047, 1.062], [-10.62, 1.5, 1.062], [-4.248, 0.047, 1.062], [-6.372, 1.5, 1.062], [-12.744, 0.047, 1.062], [-2.124, 1.5, 1.062], [-8.496, 4.501, 3.186], [-4.248, 4.501, 3.186], [-12.744, 4.501, 3.186], [-10.62, 2.953, 3.186], [-6.372, 2.953, 3.186], [-2.124, 2.953, 3.186], [-8.496, 0.047, 5.309], [-10.62, 1.5, 5.309], [-4.248, 0.047, 5.309], [-6.372, 1.5, 5.309], [-12.744, 0.047, 5.309], [-2.124, 1.5, 5.309], [-6.4, 3.002, 7.395], [-8.537, 4.516, 7.419], [-4.249, 4.51, 7.413], [-10.66, 2.976, 7.421], [-2.119, 2.969, 7.446], [-0.022, 4.552, 7.486], [-4.277, 0.136, 9.468], [-6.433, 1.524, 9.476], [-8.571, 6.077, 9.526], [-10.66, 1.594, 9.577], [-0.023, 0.13, 9.618], [-2.153, 1.574, 9.637], [-4.466, 4.532, 11.508], [-8.619, 4.567, 11.698], [-6.564, 2.7, 11.784], [-2.226, 3.034, 11.807], [-12.694, 4.574, 11.787], [-10.597, 2.58, 12.054], [-7.079, -0.033, 13.43], [-10.485, 5.864, 13.448], [-3.624, 5.827, 13.588], [-0.918, 5.772, 13.735], [-5.5, 2.767, 14.403], [-2.371, 2.789, 14.535], [-11.773, 2.798, 14.629], [-8.681, 2.736, 14.631], [-0.729, 4.258, 16.008], [-0.698, 1.334, 15.984], [-3.889, 1.313, 16.045], [-7.05, 4.257, 16.068], [-10.263, 4.266, 16.077], [-7.064, 1.293, 16.099], [-3.879, 4.239, 16.104], [-10.26, 1.295, 16.114], [-11.88, 5.788, 16.907], [-2.293, 5.792, 16.907], [-8.651, 5.779, 16.927], [-11.866, 2.794, 16.966], [-5.465, 5.783, 16.933], [-8.665, 2.791, 16.966], [-2.28, 2.785, 16.993], [-5.473, 2.783, 17.003], [-11.865, 4.294, 17.811], [-11.868, 1.288, 17.816], [-2.283, 1.282, 17.815], [-2.283, 4.297, 17.826], [-8.664, 4.288, 17.826], [-8.664, 1.287, 17.835], [-5.48, 1.281, 17.842], [-5.488, 4.291, 17.842], [-0.707, 5.792, 18.752], [-10.262, 2.793, 18.797], [-10.268, 5.791, 18.76], [-0.698, 2.788, 18.8], [-3.878, 5.794, 18.768], [-7.082, 2.792, 18.793], [-7.074, 5.792, 18.773], [-3.886, 2.788, 18.797], [-5.479, 1.286, 19.681], [-2.294, 1.286, 19.676], [-11.855, 1.289, 19.672], [-8.672, 1.288, 19.678], [-5.48, 4.295, 19.677], [-2.293, 4.296, 19.676], [-11.856, 4.294, 19.669], [-8.673, 4.293, 19.679], [-5.483, 5.792, 20.586], [-2.295, 5.792, 20.584], [-11.856, 5.794, 20.577], [-8.672, 5.793, 20.586], [-5.488, 2.792, 20.588], [-2.293, 2.792, 20.588], [-11.85, 2.793, 20.586], [-8.674, 2.793, 20.589], [-3.89, 4.293, 21.501], [-0.697, 4.296, 21.501], [-10.27, 4.296, 21.507], [-7.078, 4.294, 21.504], [-3.888, 1.29, 21.505], [-0.696, 1.291, 21.496], [-10.27, 1.291, 21.499], [-7.08, 1.29, 21.503], [-5.483, 5.793, 22.41], [-2.291, 5.794, 22.411], [-11.857, 5.792, 22.414], [-8.677, 5.794, 22.414], [-5.482, 2.792, 22.407], [-2.29, 2.792, 22.407], [-11.855, 2.794, 22.412], [-8.679, 2.792, 22.411], [-5.484, 4.294, 23.313], [-2.29, 4.294, 23.316], [-11.857, 4.296, 23.324], [-8.679, 4.294, 23.316], [-5.484, 1.293, 23.312], [-2.291, 1.293, 23.314], [-11.857, 1.292, 23.318], [-8.68, 1.293, 23.314], [-3.886, 2.79, 24.212], [-0.699, 2.79, 24.227], [-10.275, 2.791, 24.228], [-7.081, 2.791, 24.21], [-3.882, 5.795, 24.211], [-0.698, 5.795, 24.234], [-10.272, 5.796, 24.233], [-7.088, 5.796, 24.209], [-5.485, 4.291, 25.129], [-2.289, 4.295, 25.138], [-11.858, 4.295, 25.159], [-8.679, 4.294, 25.138], [-5.485, 1.292, 25.127], [-2.29, 1.295, 25.147], [-11.857, 1.294, 25.164], [-8.677, 1.296, 25.145], [-5.485, 2.79, 26.029], [-2.288, 2.791, 26.048], [-11.858, 2.792, 26.068], [-8.682, 2.793, 26.046], [-5.485, 5.795, 26.024], [-2.29, 5.8, 26.051], [-11.857, 5.801, 26.076], [-8.681, 5.799, 26.049]]}}], "notes_on_the_results": {"notes": ["in cells 1 and 2 the two interfaces together are rich in the semiconductor's anions, as the search could choose among a face's endings and add atoms; a real contact with fewer to draw on could have another barrier", "at electron barriers under 0.10 eV the Fermi level is inside r²SCAN's own conduction band, whose electrons may hold the barrier up", "the search could add or remove atoms at the chemical potentials given, as if from a reservoir, and the interface energy includes what that gained; had the two crystals been their only source, with pure elements left over or the alloy's proportions shifted, the same cells would give 1.72 J/m², or less if those elements reacted in turn"]}, "run_times": ["structure search with the learned potential PET-MAD, 3 runs (123 to 205 atoms): 867 to 1,297 s each on 16 vCPUs (AMD EPYC).", "r²SCAN relaxation in our DFT code, 2 runs (123 to 205 atoms): 133 to 884 s each on 16 vCPUs (Intel Xeon).", "r²SCAN single point in our DFT code (123 atoms): 793 s on 16 vCPUs (Intel Xeon).", "r²SCAN single point in our DFT code (205 atoms): 515 s on 16 vCPUs (Intel Xeon)."]}